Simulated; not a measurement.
{"formula": "Ba13Mg2", "space_group": "P-1", "property": "magnetic ground state among collinear orders", "method": {"name": "r²SCAN", "program": "dft", "known_error": "On metals with no moment on V to Ni or in an f shell in our tests, it told rightly whether a magnet has a net moment or is an antiferromagnet in 4 of 7, gave moments to 7 of 18 that have no magnetic order, and made weak magnets' moments several times too large. Its competing phases and elements may have used any of our builds. Put on one zero, their energies agreed within 0.13 meV per atom in nine of ten, but about one magnetic run in fifty ended in another state."}, "notes": ["The moments are spins alone, and a site's is that within a sphere whose radius is about 0.4 of its atom's shortest bond.", "A label such as Ba3 counts that element's sites, in the structure's order."], "caution": "Some of these results are doubtful; see the notes after them.", "structure": {"cell": {"a": 8.416, "b": 10.644, "c": 11.71, "alpha": 62.62, "beta": 89.92, "gamma": 79.62}, "sites": [["Ba", "1a", 0, 0, 0], ["Ba", "2i", 0.0292, 0.5575, 0.6528], ["Ba", "2i", 0.1749, 1.0119, 0.64], ["Ba", "2i", 0.243, 0.6013, -0.0067], ["Ba", "2i", 0.2939, 0.117, 0.2346], ["Ba", "2i", 0.4189, 0.2127, 0.8422], ["Ba", "2i", 0.4953, 0.346, 0.416], ["Mg", "2i", 0.1897, 0.7292, 0.3233]], "relaxed_in": "r²SCAN", "starting_structure": "a calculated one from the Alexandria database"}, "values": {"magnetic_order": "antiferromagnetic", "kind_of_order_is_decided_in_this_method": false, "net_moment_μB_per_formula_unit": 0.0}, "ground_state": {"method": "r²SCAN", "program": "dft", "energy_above_hull_meV_per_atom": 21}, "notes_on_the_results": {"notes": ["By their coarse meshes of k-points, the list's energies can be several meV off.", "The magnetic order is undecided, since the lowest states are too close to rank with confidence. One of them has a net moment of 1.3 μB per formula unit, and the values are for another. Spins are parallel out to 4.29 Å, and opposed in all of the Ba6–Ba7 pairs at 4.46 Å and in all of the Ba3–Ba3 pairs at 4.53 Å. Only some starts reach its moments, and DFT often gives such a metal moments that the real one lacks, so this one's may not be real.", "This is the lowest state found from 19 collinear starts. The list's distances and energies, per magnetic atom, are from rougher runs with fewer k-points, on one structure close to the final one. With the two compared states relaxed and with the full k-points, this state lies 5.9 meV per magnetic atom below parallel spins. The atoms that count as magnetic here are 46% of the Ba."]}}